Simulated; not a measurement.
{"formula": "BaLaMn2O6", "space_group": "P4/mmm", "property": "surface energy and work function", "of": {"face": "(1 0 0)", "terminations": ["BaLaO2, with Mn2O4 at 1.95 Å beneath it as cut", "Mn2O4, with BaLaO2 at 1.95 Å beneath it as cut"]}, "method": {"name": "r²SCAN on a slab", "program": "dft", "known_error": "In our r²SCAN tests on four faces of Fe and Ni, work functions were 0.25 to 1.0 eV too low, and Fe's mean surface energy matched measurement; other magnets' are untested."}, "notes": ["The slab was started in the crystal's magnetic order, and no other was tried at the face.", "The surface stress is rough: in our test on one face of a metal, it went from 0.8 to 1.9 N/m with the mesh and the thickness.", "The moments are sizes, for each element's outermost atoms, however deep those lie. Each is within a sphere whose radius is about 0.4 of its atom's shortest bond, so a change in that bond at the face changes the value by that alone.", "The cut breaks 13.1 Ba–O (2.76 to 2.86 Å), 13.1 La–O (2.66 to 2.76 Å) and 6.6 Mn–O (1.95 Å) bonds per nm², for the two new faces together.", "The slab's two sides differ, so its energy and stress are their means, and any pair of numbers is in the order of the terminations.", "The slab's atoms weren't shaken in DFT, so any distortion that orders the orbitals at the face may have been missed. In our tests with a U on six faces whose ions have a choice of orbitals, shaking lowered two surface energies, by 12 and 23%.", "The slab is bare and stoichiometric. A learned potential (PET-OMat) chose its cut and starting positions, from which r²SCAN relaxed it, with its middle held. A reconstruction may have been missed, and no other thickness was tried.", "The remaining notes are on the crystal's structure and ground state.", "Without a U, r²SCAN can turn an insulating oxide or halide with moments into a metal.", "r²SCAN can give a metal moments that are too large, or that the real one lacks, and can choose the wrong order."], "caution": "Some of these results are doubtful; see the notes after them.", "structure": {"cell": {"a": 3.9, "c": 7.804}, "sites": [["Ba", "1a", 0, 0, 0], ["La", "1b", 0, 0, 0.5], ["Mn", "2h", 0.5, 0.5, 0.2519], ["O", "1c", 0.5, 0.5, 0], ["O", "1d", 0.5, 0.5, 0.5], ["O", "4i", 0, 0.5, 0.2686]], "relaxed_in": "r²SCAN", "starting_structure": "a calculated one from the Materials Project", "slab": {"atoms": 30, "thickness_A": 11.7, "surface_cell": {"a": 3.9, "b": 7.8, "gamma": 90.0}}}, "values": {"mean_surface_energy_J_per_m2": 1.4, "work_function_eV": [1.82, 6.05], "mean_tensile_surface_stress_averaged_over_directions_N_per_m": 3.1, "outer_atoms_move_out_from_slab_middle_A": [{"Ba": -0.03, "La": -0.26, "O": 0.06}, {"Mn": 0.0, "O": {"least": -0.14, "greatest": 0.07}}], "moment_within_spheres_of_topmost_atoms_μB": [{"Mn": 3.06}, {"Mn": 3.12}], "their_moment_within_spheres_in_the_crystal_μB": [{"Mn": 3.0}, {"Mn": 3.0}]}, "ground_state": {"method": "r²SCAN", "program": "dft", "energy_above_hull_meV_per_atom": 3, "magnetic_order": "ferromagnetic"}, "notes_on_the_results": {"notes": ["In r²SCAN+U (U = 1.7 eV on Mn) the crystal is a metal. Here it's relaxed and cut without the U, which our slabs keep only for closed shells, or for magnets with a clear gap. The slab's d or f electrons may still have settled in other orbitals than the crystal's, which isn't checked directly.", "The remaining notes are on the crystal's structure and ground state.", "Learned potentials relaxed some other structures of this formula and put them higher, and DFT didn't calculate them, so one may still be lower.", "The Mn ions lie on a symmetry axis and, by a rough count from the net moment, may have their d level partly filled, and no run started from a Jahn–Teller distortion that alternates from ion to ion. So r²SCAN could have missed a gap that needs such a distortion, or an order of the orbitals or charges."]}, "run_times": {"this_property": ["The learned potential PET-OMat, first guess at the structure, which DFT may not use (10 atoms): 10 s on 4 vCPUs (AMD EPYC).", "The learned potential PET-OMat, screening and relaxations of candidate slabs, 3 runs (at most 96 atoms): from 39 s (1 face) to 4.4 min (12 faces) on 16 vCPUs (AMD EPYC), summing to 6.2 min.", "r²SCAN relaxation in a fixed cell, 3 runs (spin-polarised, cell with vacuum): from 45 s (20 atoms, 100 k-points, 6 steps) to 2.8 min (60 atoms, 25 k-points, 6 steps) on 16 vCPUs (AMD EPYC), summing to 5.1 min.", "r²SCAN single point, 6 runs (spin-polarised): from 19 s (10 atoms, 1,764 k-points) to 3.1 min (60 atoms, 49 k-points, cell with vacuum) on 16 vCPUs (AMD EPYC), summing to 6.7 min.", "Together these used 4.8 vCPU-hours.", "These runs were for 3 cuts of its faces together."]}}